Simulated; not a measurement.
{"formula": "C12H22N2O3S", "space_group": "Pc", "property": "effective masses", "method": {"name": "r²SCAN+rVV10 without spin–orbit coupling or phonons, as the bare bands' conductivity masses, averaged over each edge's carriers at 300 K", "program": "The DFT code and BoltzTraP2 26.3.1"}, "notes": ["A carrier's mass is the harmonic mean over directions.", "The distance to the next band is the least at one k-point, among the states within 0.1 eV of the edge.", "A density-of-states mass gives the effective density of states at 300 K, and can lie under the conductivity mass where a band isn't parabolic.", "Values are capped at 50 mₑ. A heavier mass is only rough, and the interpolation's noise can make it far too light.", "Coordinates of k are in the reciprocal axes of the conventional cell.", "The remaining notes are on the crystal's structure and ground state.", "In a crystal of molecules, the gap in r²SCAN+rVV10 was typically 35 to 45% narrower than by G₀W₀ in our tests."], "caution": "Some of these results are doubtful; see the notes after them.", "structure": {"cell": {"a": 9.583, "b": 6.387, "c": 14.152, "beta": 128.5}, "sites": [["C", "2a", 0, 0.0423, 0], ["C", "2a", 0.0566, 0.3996, 0.0705], ["C", "2a", 0.1148, 0.1933, 0.0857], ["C", "2a", 0.2123, 0.3189, 0.4139], ["C", "2a", 0.2579, 0.4535, 0.9127], ["C", "2a", 0.4573, 0.4141, 0.9964], ["C", "2a", 0.6826, 0.1235, 0.0877], ["C", "2a", 0.6968, 0.1128, 0.5888], ["C", "2a", 0.7698, 0.3045, 0.882], ["C", "2a", 0.83, 0.0957, 0.9001], ["C", "2a", 0.8874, 0.1901, 0.679], ["C", "2a", 0.886, 0.4545, 0.97], ["H", "2a", 0.0454, 0.1181, 0.5124], ["H", "2a", 0.0679, 0.2974, 0.3557], ["H", "2a", 0.1456, 0.5168, 0.1374], ["H", "2a", 0.2035, 0.4063, 0.8214], ["H", "2a", 0.196, 0.3533, 0.9402], ["H", "2a", 0.2647, 0.2159, 0.381], ["H", "2a", 0.2669, 0.269, 0.5049], ["H", "2a", 0.4317, 0.1268, 0.9178], ["H", "2a", 0.4309, 0.1166, 0.0368], ["H", "2a", 0.5216, 0.489, 0.9633], ["H", "2a", 0.5202, 0.4681, 0.0882], ["H", "2a", 0.5186, 0.2383, 0.734], ["H", "2a", 0.5478, 0.4909, 0.783], ["H", "2a", 0.6154, 0.1793, 0.6113], ["H", "2a", 0.639, 0.1661, 0.4976], ["H", "2a", 0.7505, 0.2001, 0.0575], ["H", "2a", 0.7366, 0.1847, 0.1767], ["H", "2a", 0.7398, 0.0216, 0.3341], ["H", "2a", 0.8396, 0.3855, 0.4584], ["H", "2a", 0.8908, 0.3611, 0.6798], ["H", "2a", 0.946, 0.1382, 0.7703], ["H", "2a", 0.9725, 0.1338, 0.6577], ["O", "2a", 0.3162, 0.0638, 0.7645], ["O", "2a", 0.4197, 0.0526, 0.1555], ["O", "2a", 0.4186, 0.297, 0.2879], ["N", "2a", 0.491, 0.1847, 1.0039], ["N", "2a", 0.6044, 0.3586, 0.7804], ["S", "2a", 0.3325, 0.1169, 0.2077]], "relaxed_in": "r²SCAN+rVV10", "starting_structure": "a measured one from the Crystallography Open Database"}, "values": {"electron_mass_mₑ": "over 50", "electron_masses_by_direction_mₑ": {"along b": "over 50", "at 10° from a": "over 50", "at 10° from the normal to the ab plane": "over 50"}, "electron_density_of_states_mass_mₑ": 26, "effective_density_of_conduction_states_at_300_K_per_cm3": 3.4e+21, "conduction_bottom_at": "zone-boundary point k = (0, 0.5, 0)", "distance_to_the_next_conduction_band_eV": 0.0, "hole_mass_mₑ": 22, "hole_masses_by_direction_mₑ": {"at 8° from the normal to the bc plane": 8.7, "along b": "over 50", "at 8° from c": "over 50"}, "hole_density_of_states_mass_mₑ": 12, "effective_density_of_valence_states_at_300_K_per_cm3": 1e+21, "valence_top_at": "zone-boundary point k = (0.5, 0, 0)", "distance_to_the_next_valence_band_eV": 0.0}, "ground_state": {"method": "r²SCAN+rVV10", "program": "dft", "energy_above_hull_meV_per_atom": 112, "magnetic_order": "none"}, "notes_on_the_results": {"notes": ["Electrons, whose edge lies at the zone-boundary point k = (0, 0.5, 0): 150 mₑ along b, 200 at 10° from a and 280 at 10° from the normal to the ab plane, with a harmonic mean of 200. Their density-of-states mass, with all bands and valleys, is 26.2 mₑ. At the edge's own wavevector, the next band lies 0.03 eV higher. Among the states within 0.1 eV of the edge, that vertical distance falls to zero.", "Holes, whose edge lies at the zone-boundary point k = (0.5, 0, 0): 8.69 mₑ at 8° from the normal to the bc plane, 75 along b and 94 at 8° from c, with a harmonic mean of 21.6. Their density-of-states mass, with all bands and valleys, is 11.7 mₑ. At the edge's own wavevector, the next band lies 0.10 eV lower. Among the states within 0.1 eV of the edge, that vertical distance falls to zero.", "HSE06 puts the conduction bottom near k = (0, 0.33, 0), so the electrons' masses may differ from these.", "The interpolation failed our checks on a uniform k-mesh of 90 points, so these masses are from one of 216, with any finer points near the band edges.", "The remaining notes are on the crystal's structure and ground state.", "Its volume ends 7% smaller and its cell's a ends 7% shorter than in the measured structure from which it began. The calculation leaves out thermal and zero-point expansion."], "on_the_method": {"known_error": "We have no test on crystals of molecules or on bands as narrow as its electrons' and holes', whose masses depend strongly on the functional, and whose real carriers often hop as small polarons."}}, "run_times": {"this_property": ["r²SCAN+rVV10 single point with band energies, 11 runs (80 atoms, 18 k-points): from 15 s (bands at 1 k-point) to 4.4 min (bands at 320 k-points) on 16 vCPUs (Intel Xeon), summing to 26 min.", "BoltzTraP2, band interpolation and Boltzmann transport, 2 runs (80 atoms, 6 bands): 2 s (90 irreducible k-points) and 4 s (554 irreducible k-points) on 4 vCPUs (AMD EPYC).", "Together these used 7.1 vCPU-hours."]}}